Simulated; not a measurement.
{"formula": "Au5In", "space_group": "C2/m", "property": "electric field gradients and quadrupole couplings", "method": {"name": "r²SCAN", "program": "dft", "known_error": "These runs use's own PAW data, which differ from the ground state's."}, "notes": ["The gradients are for atoms at rest. Vzz is the tensor's principal value of largest size. A coupling is the size of eQVzz/h, for the isotope's tabulated quadrupole moment Q (Stone, IAEA, INDC(NDS)-0833, 2021). A site's number counts its element's sites in the structure's order.", "Spin–orbit coupling is left out, which can move the gradients at and beside Au and In. In our tests it moved some heavy elements' by next to nothing, and Bi's in Bi₂Se₃ by over half."], "caution": "Some of these results are doubtful; see the notes after them.", "values": {"sites": {"Au1": {"Vzz_1e21_V_per_m2": 7.81, "asymmetry": 0.37, "Vzz_axis": "towards a neighbouring In", "isotope": "197Au", "quadrupole_coupling_size_MHz": 103, "highest_NQR_line_MHz": 52.8}, "Au2": {"Vzz_1e21_V_per_m2": 4.31, "asymmetry": 0.91, "Vzz_axis": "at 65° to its shortest bond (to Au)", "isotope": "197Au", "quadrupole_coupling_size_MHz": 57.0, "highest_NQR_line_MHz": 32.2}, "Au3": {"Vzz_1e21_V_per_m2": -6.02, "asymmetry": 0.28, "Vzz_axis": "at 90° to its shortest bond (to In)", "isotope": "197Au", "quadrupole_coupling_size_MHz": 79.6, "highest_NQR_line_MHz": 40.3}, "In": {"Vzz_1e21_V_per_m2": -2.11, "asymmetry": 0.07, "isotope": "115In", "quadrupole_coupling_size_MHz": 39.3, "highest_NQR_line_MHz": 6.55}}}, "structure": {"cell": {"a": 9.423, "b": 4.133, "c": 5.91, "beta": 109.4}, "sites": [["Au", "2a", 0, 0, 0], ["Au", "4i", 0.3295, 0, 0.669], ["Au", "4i", 0.3379, 0, 0.1674], ["In", "2c", 0, 0, 0.5]], "relaxed_in": "r²SCAN", "starting_structure": "a calculated one from the Alexandria database"}, "ground_state": {"method": "r²SCAN", "program": "dft", "energy_above_hull_meV_per_atom": 5, "magnetic_order": "none"}, "notes_on_the_results": {"notes": ["By Löwdin's projections in the DFT code, Au1's d orbitals hold 9.75 electrons, and dxy + dx²−y² − (dxz + dyz)/2 − dz² is +0.04, with z along the axis of Vzz; Au2's d orbitals hold 9.74 electrons, and dxy + dx²−y² − (dxz + dyz)/2 − dz² is +0.02, with z along the axis of Vzz; Au3's d orbitals hold 9.75 electrons, and dxy + dx²−y² − (dxz + dyz)/2 − dz² is −0.02, with z along the axis of Vzz. These counts move charge from anions to cations, so they compare only between sites with like neighbours, and to about 0.03 electron. A positive imbalance makes Vzz more positive, but uneven p orbitals, which aren't counted, often outweigh it.", "The gradient at Au1, Au2 and Au3 is less sure than the known error says. Those of linear gold(I) were 11 to 38% too small, and those of square-planar gold(III) up to 1.9 mm/s off, most of all where the measured one is near zero.", "At In, a coarser mesh of k-points may change the gradient by up to a quarter, or by 0.04 × 10²¹ V/m² where it is small.", "Where the asymmetry is near 1, Vzz's sign and axis say little.", "The remaining notes are on the crystal's structure and ground state.", "The crystal's relaxation began in space group Cm with 6 atoms in the primitive cell, and ended within 0.03 Å of the higher symmetry of space group C2/m."]}, "run_times": {"this_property": ["r²SCAN single point with electric field gradients (6 atoms, 3,840 k-points): 62 s on 16 vCPUs (Intel Xeon).", "r²SCAN single point with electric field gradients on a coarser k-mesh as a check (6 atoms, 1,755 k-points): 39 s on 4 vCPUs (Intel Xeon).", "r²SCAN single point (6 atoms, 972 k-points): 18 s on 16 vCPUs (Intel Xeon).", "Together these used 24 vCPU-minutes."]}}